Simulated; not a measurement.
{"formula": "ScRh3B", "space_group": "Pm-3m", "property": "surface energy and work function", "of": {"face": "(1 1 0)", "termination": "half a plane of Rh, with ScRhB at 1.45 Å beneath it as cut"}, "method": {"name": "r²SCAN on a slab", "program": "dft", "known_error": "In our r²SCAN tests, work functions were 0.2 eV too low on average and up to 0.7 (37 faces of 16 crystals), and five elements' mean surface energies within 21% of measurement; compounds' are untested."}, "notes": ["The surface stress is rough: in our test on one face of a metal, it went from 0.8 to 1.9 N/m with the mesh and the thickness.", "The cut leaves half of one plane on each side, and a face that ends in a whole plane can have very different values.", "The cut breaks 25.3 Rh–Rh (2.89 Å), 25.3 Sc–Rh (2.89 Å) and 8.4 Rh–B (2.05 Å) bonds per nm², for the two new faces together.", "The slab is bare and stoichiometric. A learned potential (PET-OMat) chose its cut and starting positions, from which r²SCAN relaxed it. A reconstruction may have been missed, and no other thickness was tried."], "values": {"surface_energy_J_per_m2": 2.27, "work_function_eV": 4.23, "tensile_surface_stress_averaged_over_directions_N_per_m": 1.9, "outer_atoms_move_out_from_slab_middle_A": {"Rh": -0.19}}, "structure": {"cell": {"a": 4.091}, "sites": [["Sc", "1a", 0, 0, 0], ["Rh", "3c", 0, 0.5, 0.5], ["B", "1b", 0.5, 0.5, 0.5]], "relaxed_in": "r²SCAN", "starting_structure": "a measured one from the Crystallography Open Database", "slab": {"atoms": 50, "thickness_A": 14.5, "surface_cell": {"a": 5.79, "b": 8.18, "gamma": 90.0}}}, "ground_state": {"method": "r²SCAN", "program": "dft", "energy_above_hull_meV_per_atom": 0, "magnetic_order": "none"}, "notes_on_the_results": {"notes": ["Another cut of this face gives 2.29 J/m², as the mean of its two sides."]}, "run_times": {"this_property": ["The learned potential PET-OMat, first guess at the structure, which DFT may not use (5 atoms): 9 s on 4 vCPUs (AMD EPYC).", "The learned potential PET-OMat, screening and relaxations of candidate slabs, 3 runs (at most 112 atoms): from 28 s (1 face) to 2.3 min (7 faces) on 16 vCPUs (AMD EPYC), summing to 3.3 min.", "r²SCAN relaxation in a fixed cell, 3 runs (cell with vacuum): from 66 s (25 atoms, 63 k-points, 6 steps) to 86 s (20 atoms, 81 k-points, 6 steps) on 4 vCPUs (Intel Xeon), summing to 3.8 min.", "r²SCAN relaxation in a fixed cell, 2 runs (cell with vacuum, 5 steps): 44 s (50 atoms, 35 k-points) and 64 s (60 atoms, 28 k-points) on 16 vCPUs (AMD EPYC).", "r²SCAN single point, 3 runs (cell with vacuum): from 14 s (20 atoms, 196 k-points) to 64 s (60 atoms, 60 k-points) on 16 vCPUs (AMD EPYC), summing to 2.2 min.", "r²SCAN single point, 7 runs: from 17 s (5 atoms, 3,136 k-points) to 1.7 min (25 atoms, 140 k-points, cell with vacuum) on 4 vCPUs, summing to 7.1 min.", "Together these used 2.7 vCPU-hours.", "These runs were for 5 cuts of its faces together."]}}